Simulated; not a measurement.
{"formula": "Tl2(IO3)3", "space_group": "P-1", "property": "band gap", "method": {"name": "HSE06, without phonons or spin–orbit coupling, but for the values that name the coupling", "program": "dft", "known_error": "In our tests on 150 semiconductors to which it gave 1 to 4 eV, HSE06 missed the measured gap by 0.3 eV on average, and was up to about 1 eV too narrow in ionic ones."}, "notes": ["HSE06's band edges were sought on its k-mesh, at points where the ground state's bands lie at or near their edges, and where its own levels pointed to a narrower gap. So a place that symmetry doesn't fix is usually taken from those bands, and is only rough.", "The change that spin–orbit coupling makes to the gap is from HSE06 made self-consistent with it.", "In our tests on five halides of Tl or Pb, HSE06's gap with the coupling was 0.4 to 1.0 eV narrower than the measured one.", "Coordinates of k are in the reciprocal axes of the conventional cell."], "values": {"band_gap_eV": 2.96, "gap_type": "indirect", "valence_top_at": "zone-boundary point k = (0, 0, 0.5)", "conduction_bottom_at": "near k = (0.26, −0.23, 0.53)", "least_direct_gap_eV": 3.07, "least_direct_gap_at": "near k = (0.14, −0.12, 0.5)", "band_gap_with_spin_orbit_eV": 2.95, "least_direct_gap_with_spin_orbit_eV": 3.06}, "structure": {"cell": {"a": 7.129, "b": 7.147, "c": 10.664, "alpha": 87.61, "beta": 72.51, "gamma": 72.22}, "sites": [["Tl", "1a", 0, 0, 0], ["Tl", "1e", 0.5, 0.5, 0], ["Tl", "2i", 0.1652, 0.0381, 0.5979], ["I", "2i", 0.034, 0.5246, 0.8108], ["I", "2i", 0.4129, 0.4474, 0.3686], ["I", "2i", 0.4463, 0.9645, 0.1926], ["O", "2i", 0.0426, 0.5487, 0.3213], ["O", "2i", 0.081, 0.2112, 0.1817], ["O", "2i", 0.1577, 0.5466, 0.0491], ["O", "2i", 0.2859, 0.1461, 0.8118], ["O", "2i", 0.3219, 0.8375, 0.326], ["O", "2i", 0.3384, 0.5608, 0.61], ["O", "2i", 0.4145, 0.1987, 0.4112], ["O", "2i", 0.4335, 0.827, 0.0536], ["O", "2i", 0.4665, 0.6195, 0.8097]], "relaxed_in": "r²SCAN", "starting_structure": "a calculated one from the Materials Project"}, "ground_state": {"method": "r²SCAN", "program": "dft", "energy_above_hull_meV_per_atom": 0, "band_gap_eV": 2.27, "band_gap_with_spin_orbit_eV": 2.26, "magnetic_order": "none"}, "run_times": {"this_property": ["HSE06 single point with band energies (28 atoms, 24 k-points, bands at 7 k-points): 52 s on 32 vCPUs (AMD EPYC).", "HSE06 single point with band energies (28 atoms, 12 k-points, bands at 3 k-points): 53 s on 16 vCPUs (AMD EPYC).", "HSE06+SOC single point with band energies (28 atoms, 12 k-points, bands at 3 k-points): 3.5 min on 32 vCPUs (AMD EPYC).", "Together these used 2.6 vCPU-hours."]}}